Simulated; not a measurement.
{"formula": "FeNi3", "space_group": "I4/mmm", "property": "dilute substitutional solute", "of": {"solute": "Si"}, "method": {"name": "r²SCAN supercell, relaxed in a fixed cell and corrected for its strain", "program": "dft", "known_error": "In pure non-magnetic metals, plain r²SCAN missed 22 measured heats of solution by 0.13 eV on average and up to 0.5, 32 changes of volume by 0.6 Å³ and up to 3.8, with transition metals' the worst, and 18 bindings with a vacancy by 0.07 eV and up to 0.2, and all three heats at saturation were 0.3 to 0.7 eV too high; no compound was checked; no magnet was checked in this functional."}, "notes": ["One atom of Si took the place of one of Fe or Ni in a ferromagnetic supercell of 64 atoms that repeats every 9.9 Å, and the atoms were relaxed in the fixed cell. Each of three unlike sites was calculated.", "An element's sites are numbered in the order in which the structure lists them.", "The remaining notes are on the crystal's structure and ground state.", "r²SCAN puts the magnetic metals Cr, Fe and Co too low in energy beside many of their compounds, so one that has been made can seem unstable, most of all where that element is among its competing phases.", "r²SCAN can give a metal moments that are too large, or that the real one lacks, and can choose the wrong order."], "structure": {"cell": {"a": 3.514, "c": 7.02}, "sites": [["Fe", "2a", 0, 0, 0], ["Ni", "2b", 0, 0, 0.5], ["Ni", "4d", 0, 0.5, 0.25]], "relaxed_in": "r²SCAN", "starting_structure": "a calculated one from the Materials Project"}, "values": {"replaces": "Fe", "heat_of_solution_from_its_element_eV": -1.13, "chemical_potential_of_the_replaced_atom_for_that_heat_from_its_element_eV": -0.24, "heat_of_solution_at_saturation_eV": 0.75, "change_of_volume_Å3_per_solute_atom": -1.5}, "ground_state": {"method": "r²SCAN", "program": "dft", "energy_above_hull_meV_per_atom": 32, "magnetic_order": "ferromagnetic"}, "notes_on_the_results": {"notes": ["Its heat of solution on Fe is −1.13 eV, counted from Si (space group Fd-3m), so dissolving it gives off heat. That is for the growth of the host that favours the solute most, with a chemical potential, counted from the element at 0 K, of −0.24 eV for Fe, in equilibrium with solid Fe₃Ni₇ from Alexandria and solid FeNi₅ from Alexandria. The heat would be −1.08 eV on Ni1 and −0.90 eV on Ni2, in the growth that favours each. At saturation the heat on Fe is 0.75 eV, with chemical potentials, counted from the elements at 0 K, of −1.88 eV for Si and −0.24 eV for Fe, in equilibrium with solid Fe₃Ni₇ from Alexandria, solid FeNi₅ from Alexandria and solid Fe₄Ni₁₅Si from Alexandria. That heat depends on how stable solid Fe₃Ni₇, solid FeNi₅ and solid Fe₄Ni₁₅Si really are, for which only a predicted structure was used. The higher the heat at saturation, the less dissolves.", "With the Si on Fe, relaxing moves the nearest atoms: 12 Ni by 0.01 Å inwards. The Si stays on the site, and as nearest neighbours has 12 Ni at 2.47 Å. By the cell's stress and the host's bulk modulus, each atom of Si would shrink the crystal by 1.5 Å³, or 14% of a mean atom's volume. The Si has next to no moment. It changes the crystal's net moment by −4.38 μB.", "On Ni1 the Si would change the volume by +0.4 Å³, and has 8 Ni at 2.45 Å and 4 Fe at 2.54 Å. On Ni2 it would change the volume by +0.4 Å³, and has 8 Ni at 2.45 Å and 4 Fe at 2.56 Å.", "No site between the atoms was calculated. Each cell was relaxed again after the Si had been pushed 0.3 Å off its place, so that no symmetry could hold it. That gained no more than 0.02 eV. A lower form may still have been missed. Zero-point motion and the entropy of vibrations are left out.", "The remaining notes are on the crystal's structure and ground state.", "The crystal lies 32 meV per atom above another structure of this formula, a measured one (COD 9013941) in space group Pm-3m."]}, "run_times": {"this_property": ["Choice of a supercell: 4 s on 16 vCPUs (Intel Xeon).", "r²SCAN single point, 6 runs (spin-polarised): from 26 s (4 atoms, 3,072 k-points) to 12 min (64 atoms, 192 k-points) on 16 vCPUs, summing to 18 min.", "r²SCAN relaxation in a fixed cell, 9 runs (64 atoms, 3×3×3 k-mesh, spin-polarised): from 35 s (4 steps) to 5.2 min (5 steps) on 16 vCPUs, summing to 20 min.", "Together these used 10 vCPU-hours.", "Its runs, timed or not, include those on the perfect crystal, but not any shared ones behind its elements' energies and its competing phases."]}}